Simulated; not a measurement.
{"formula": "C6H6S5", "space_group": "P2_1/c", "property": "band gap", "method": {"name": "HSE06, without phonons or spin–orbit coupling, but for the values that name the coupling", "program": "dft", "known_error": ""}, "notes": ["Coordinates of k are in the reciprocal axes of the conventional cell."], "values": {"band_gap_eV": 2.84, "gap_type": "indirect", "valence_top_at": "zone-boundary point k = (0.5, 0.5, 0)", "conduction_bottom_at": "zone-boundary point k = (0.5, 0, 0)", "least_direct_gap_eV": 2.91, "least_direct_gap_at": "zone-boundary point k = (0.5, 0, 0)", "band_gap_with_spin_orbit_eV": 2.83}, "structure": {"cell": {"a": 4.553, "b": 10.782, "c": 17.921, "beta": 91.16}, "sites": [["C", "4e", 0.1354, 0.1999, 0.4802], ["C", "4e", 0.1355, 0.7161, 0.2472], ["C", "4e", 0.1601, 0.7128, 0.8964], ["C", "4e", 0.2195, 0.6789, 0.4327], ["C", "4e", 0.2301, 0.5102, 0.3162], ["C", "4e", 0.2755, 0.5883, 0.247], ["H", "4e", -0.0012, 0.5049, 0.3311], ["H", "4e", 0.0988, 0.2122, 0.2412], ["H", "4e", 0.159, 0.7586, 0.1922], ["H", "4e", 0.1769, 0.5378, 0.1996], ["H", "4e", 0.3076, 0.0847, 0.8073], ["H", "4e", 0.51, 0.5958, 0.2361], ["S", "4e", 0.0474, 0.6598, 0.5176], ["S", "4e", 0.0751, 0.1115, 0.559], ["S", "4e", 0.2982, 0.6688, 0.8102], ["S", "4e", 0.3437, 0.1547, 0.4107], ["S", "4e", 0.4373, 0.5587, 0.3995]], "relaxed_in": "r²SCAN+rVV10", "starting_structure": "a measured one from the Crystallography Open Database"}, "ground_state": {"method": "r²SCAN+rVV10", "program": "dft", "energy_above_hull_meV_per_atom": 173, "band_gap_eV": 2.23, "magnetic_order": "none"}, "notes_on_the_results": {"notes": ["At their nearest, the two edges' k-points lie 0.29 Å⁻¹ apart.", "The gap with spin–orbit coupling is HSE06's, less the 0.01 eV that the coupling takes from the gap in r²SCAN on this structure."]}, "run_times": {"this_property": ["HSE06 single point with band energies (68 atoms, 10 k-points, bands at 6 k-points): 45 s on 32 vCPUs (Intel Xeon).", "r²SCAN single point, 2 runs (68 atoms): 17 s (12 k-points) and 27 s (48 k-points) on 16 vCPUs (Intel Xeon).", "r²SCAN single point with band energies, 3 runs (68 atoms, 12 k-points): from 14 s (bands at 8 k-points) to 17 s (bands at 29 k-points) on 16 vCPUs, summing to 46 s.", "r²SCAN+SOC single point with band energies (68 atoms, 12 k-points, with a search for the band edges over many further k-points): 46 s on 16 vCPUs (Intel Xeon).", "Together these used 60 vCPU-minutes.", "Of these, the runs added for a study of the band edges with spin–orbit coupling (methods run: r²SCAN, r²SCAN+SOC) used 36 vCPU-minutes.", "A calculation may also rest on runs that weren't added for it."]}}